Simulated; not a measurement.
{"formula": "Sc2Ru3Al2", "space_group": "C2/m", "property": "Bader charges", "method": {"name": "r²SCAN, with Bader's analysis of the density", "program": "our DFT code", "known_error": "In our tests on over 100 crystals, our DFT code's and VASP's mean charges of an element differed by 0.01 e in the median, and by about 0.3 e at most, in perchlorates, where our DFT code's match a calculation with all the electrons."}, "notes": ["Sites are numbered by element in the order of the structure's list, and are given only where an element's atoms differ by 0.05 e or more.", "A Bader charge is not an oxidation state: in a salt it's usually smaller, and in an alloy it also counts how the atoms share the space.", "Our own script averages the atoms' charges, and gives any maximum of the density on a bond between two like atoms of a non-metal or metalloid to those atoms.", "Electrons between the atoms, as in an electride, count as an atom's unless the density has a maximum there."], "values": {"mean_charges_e": {"Sc": 1.52, "Ru": -1.88, "Al": 1.3}, "charges_of_unlike_sites_e": {"Ru1": -1.79, "Ru2": -1.92}, "mean_basin_volumes_Å3": {"Sc": 10.0, "Ru": 23.7, "Al": 9.1}}, "structure": {"cell": {"a": 7.878, "b": 4.343, "c": 6.677, "beta": 106.98}, "sites": [["Sc", "4i", 0.2951, 0, 0.8526], ["Ru", "2a", 0, 0, 0], ["Ru", "4i", 0.4118, 0, 0.3126], ["Al", "4i", 0.1177, 0, 0.3981]], "relaxed_in": "r²SCAN", "starting_structure": "a calculated one from the Alexandria database"}, "ground_state": {"method": "r²SCAN", "program": "our DFT code", "energy_above_hull_meV_per_atom": 58, "magnetic_order": "none"}, "run_times": {"this_property": ["Our DFT code, r²SCAN single point with Bader charges (7 atoms, 810 k-points): 29 s on 4 vCPUs (AMD EPYC)."]}}